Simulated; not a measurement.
{"formula": "SmFeGe2O7", "space_group": "P2_1/c", "property": "band gap and magnetic moments under pressure", "method": {"name": "r²SCAN+U (U = 2.5 eV on Fe), from cells of slightly less and more volume with the shape and atoms relaxed, at 0 K", "program": "our DFT code", "known_error": "In our tests of r²SCAN on nine mostly stiff crystals without moments, the gap's dE/d ln V was on average 1.0 eV from the measured one and its dE/dP 7 meV per GPa, though a soft crystal's error per GPa can be many times that, and those tests say nothing of a magnet's slopes; none of those tests used our PAW files with 4f in the core."}, "notes": ["With 4f held in the core, the band edges are those of the other electrons, and the real crystal may have a 4f level between them.", "The remaining notes are on the crystal's structure and ground state.", "Sm is calculated as trivalent, with its 4f electrons held in the core, so their moment and levels are left out. Its PAW file is pslibrary's, regenerated with an added f projector that was set by agreement with VASP.", "Sm's empty 4f level may really lie below the conduction band, and narrow the gap.", "In our tests on oxides, the gap in r²SCAN with a U missed measured ones by 0.5 eV on average, and was about as often too wide as too narrow.", "r²SCAN+U can choose the wrong magnetic order, or give one to a crystal that really has none."], "caution": "Some of these results are doubtful; see the notes after them.", "structure": {"cell": {"a": 7.189, "b": 6.614, "c": 12.918, "beta": 117.28}, "sites": [["Sm", "4e", 0.2384, 0.1463, 0.4754], ["Fe", "4e", 0.2095, 0.1015, 0.7315], ["Ge", "4e", 0.2187, 0.6573, 0.4628], ["Ge", "4e", 0.2969, 0.5889, 0.723], ["O", "4e", 0.0111, 0.6652, 0.9261], ["O", "4e", 0.1499, 0.8113, 0.6866], ["O", "4e", 0.2105, 0.0484, 0.877], ["O", "4e", 0.2146, 0.1078, 0.2817], ["O", "4e", 0.2566, -0.0008, 0.0824], ["O", "4e", 0.4121, 0.6726, 0.9842], ["O", "4e", 0.4329, 0.1249, 0.6915]], "relaxed_in": "r²SCAN+U (U = 2.5 eV on Fe)", "starting_structure": "a calculated one from the Materials Project"}, "values": {"gap_slope_with_pressure_meV_per_GPa": 0.6, "gap_slope_with_log_volume_eV": -0.09, "least_direct_gap_slope_with_log_volume_eV": -0.07, "log_moment_slope_with_log_volume": 0.02, "hydrostatic_bulk_modulus_GPa": 139}, "ground_state": {"method": "r²SCAN+U", "program": "our DFT code", "energy_above_hull_meV_per_atom": 3, "band_gap_eV": 2.94, "magnetic_order_without_4f_moments": "antiferromagnetic"}, "notes_on_the_results": {"notes": ["With 2% less and more volume (steps of 0.02 in ln V), and the shape and atoms relaxed, in the same magnetic order, the pressure changes by +2.95 and −2.59 GPa, which is a bulk modulus of 139 GPa. Each 1% of volume changes a by 0.49%, b by 0.24% and c by 0.29%, and the angles too.", "The r²SCAN+U gap changes by +2 meV when squeezed and by −1 meV when stretched, so dE/d ln V is −0.09 eV and dE/dP is 0.6 meV per GPa.", "The least direct gap changes by +2 meV when squeezed and by −1 meV when stretched, so its dE/d ln V is −0.07 eV and its dE/dP is 0.5 meV per GPa.", "The integral of the spin density's size, which is 0.45 μB per atom, changes by −0.05% when squeezed and by +0.04% when stretched, so d ln m/d ln V is 0.02.", "A slope of under 1 eV in the volume is within the method's error, so even its sign is unsure."]}, "run_times": {"this_property": ["Our DFT code, r²SCAN+U relaxation in a fixed cell, 11 runs (88 atoms, 45 k-points, spin-polarised): from 4.2 min (4 steps) to 14 min (5 steps) on 16 vCPUs, summing to 95 min.", "Our DFT code, r²SCAN+U single point with band energies, 3 runs (88 atoms, 45 k-points, bands at 74 k-points, spin-polarised): 3.2 to 7.9 min each on 16 vCPUs, summing to 17 min.", "Together these used 30 vCPU-hours."]}}